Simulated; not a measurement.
{"subject": "Si₃Ge with C on 2.08% of the Si sites (7.5×10²⁰ cm⁻³)", "series": ["Dopants on 2.08% of the Si sites of Si₃Ge (7.5×10²⁰ cm⁻³)", "C on Si in Si₃Ge"], "host": {"name": "Si₃Ge", "space_group": "P-4m2", "conventional_vectors_ang": {"a": [0.0, -3.886, 0.0], "b": [3.886, 0.0, 0.0], "c": [0.0, 0.0, 5.493]}, "about": "Its lattice was relaxed beforehand in our DFT code, with r²SCAN. It's an ordered model of an alloy whose real crystals are usually disordered.", "conduction_edge_at": "M", "valence_edge_at": "Γ"}, "cell": {"about": "One neutral dopant in a periodic cell with the undoped lattice, so the dopants form an ordered array, all of them substitutional, with no pairs, clusters or compensating defects. It doesn't show whether so much can be dissolved, or how much of it would be active in a real sample. In particular, one neutral dopant can't form a negative DX centre by taking another's electron.", "formula": "Ge16Si47C", "nearest_dopants_apart_ang": 11.0, "vectors_ang": [[0.0, 0.0, -10.985], [7.771, 7.771, 5.493], [7.771, -7.771, -5.493]]}, "structure": {"method": "r²SCAN in VASP 6.6.1 (our patched build), on a k-mesh of 3×3×3, through Γ, with our own optimiser. PBEsol first relaxed 12 starts with no symmetry in a cell of 64 atoms: the dopant on each of the 2 distinct sites, and on the best one or two, with its neighbours moved out or in, with a bond broken in either of two ways, and shaken. r²SCAN then relaxed the lowest few there, each with the symmetry that it nearly had, and the best once more with no symmetry and a bond stretched. A form with less symmetry is taken only if it's lower by about 0.03 eV. In r²SCAN, a dopant whose valence differs from the replaced atom's began with a moment, and unless one is given lost it, or was lower without it. A hybrid's own relaxation, which wasn't run, might trap a carrier that this leaves free.", "site": "Si 1c, beside 4 Si", "point_group": "-42m", "keeps_the_site's_symmetry": true, "dopant's_move_ang": 0.0, "bonds_ang": ["Si 2.026", "Si 2.026", "Si 2.026", "Si 2.026"], "the_replaced_atom's_bonds_ang": ["Si 2.362", "Si 2.362", "Si 2.362", "Si 2.362"], "atoms_near_the_dopant_ang": ["C 0.000 0.000 0.000", "Si -1.668 0.000 -1.150", "Si 0.000 -1.668 1.150", "Si 1.668 0.000 -1.150", "Si 0.000 1.668 1.150", "Ge -1.893 -1.903 -2.665", "Ge 1.893 -1.903 -2.665", "Ge -1.893 1.903 -2.665", "Ge 1.893 1.903 -2.665", "Ge -1.903 -1.893 2.665", "Ge 1.903 -1.893 2.665", "Ge -1.903 1.893 2.665", "Ge 1.903 1.893 2.665", "Si 3.798 0.000 0.003", "Si -3.798 0.000 0.003", "Si 0.000 3.798 -0.003", "Si 0.000 -3.798 -0.003"], "other_forms": [{"energy_over_it_eV": 0.27, "site": "Si 2g, beside 2 Si and 2 Ge", "point_group": "mm2", "keeps_the_site's_symmetry": true, "dopant's_move_ang": 0.04, "bonds_ang": ["Si 2.001", "Si 2.001", "Ge 2.126", "Ge 2.126"]}], "notes": ["Another site or form lies close, and the other methods might prefer it."]}, "lattice_strain": {"method": "r²SCAN in VASP 6.6.1 (our patched build): the doped cell's stress, less the undoped cell's and corrected for the plane waves' cutoff and the forces left on its atoms, over the host's stiffness. This is the strain that would free the cell, to first order, averaged over the dopant's orientations. It includes the free carriers' own effect. The bands below are at the undoped lattice, and the gap's further change is the undoped host's under this strain, in r²SCAN.", "known_error": "Against measured lattices, for 17 dopants in Si, Ge, diamond, GaAs, GaSb and two oxides, the median error in the strain over the dopants' density was 0.25 Å³, or 9%, with every sign right, which passed our check. In those oxides, Nb's in SrTiO₃ was 1% too large, and Sn's in In₂O₃ 37% too small. It has no layered host.", "mean_linear_strain_percent": -0.629, "by_axis_percent": {"across c": -0.634, "along c": -0.62}, "linear_strain_over_the_dopants'_density_ang3": -8.35, "gap's_further_change_eV": -0.039}, "bands": {"method": "Each method is a self-consistent run in VASP 6.6.1 (our patched build) on the structure above, with a Gaussian smearing of 0.08 eV and no spin–orbit coupling. Our own script unfolds its orbitals by projecting them on the host's Bloch states. A doped cell's band edge is where most of the weight of the host's edge state has gone, so the dopant's own states may lie in the gap beyond it. Where the dopant splits degenerate states, an edge or valley is the mean of those that fold onto one k-point of the cell. Changes are from the same cell with no dopant, and an edge's own shift is against the mean potential at the cores of the host's atoms beyond the dopant's neighbours. A share on an atom is that of the weight within all the atoms' spheres. Carriers count as free where over half of their orbital (or 35%, if that gives a whole number of them) lies on the host's few states nearest the edge, or nearly all on its nearest dozen, and the edge itself holds some. Two filled orbitals that share one such state evenly count as one. The plane waves reach 430 eV, with the PAW files C_GW, Ge_GW and Si_GW. The array folds host states near the conduction edge onto each other, and the dopant's self-consistent potential mixes them. The scattering potential is the root-mean-square matrix element between those that first become nearly level, about 0.21 eV from the edge and 0.57 Å⁻¹ apart, times the cell's volume. Where a second band is nearly level at the same wavevector, the mean includes the element with it too, which may be zero by symmetry. In the Born approximation the rate of scattering between them goes as its square. It isn't a mobility, and says nothing of scattering between other states. It's left out where the dopant mixes them strongly with further levels.", "known_error": "For 11 isovalent dopants in tetrahedral hosts and In₂O₃, HSE06's change of gap, with the lattice free, always had the measured sign, and a median error of 0.02 eV, or 18% (15 to 34% in the meta-GGAs). It missed our check on the differences between one host's dopants. In our tests on F in ZnO and Al in Si, a cutoff of 620 eV with finer grids moved the meta-GGAs' change of gap, Fermi level and mass by at most 1%. For Al in 54 atoms of Si, a finer k-mesh moved HSE06's by 3%, 1% and under 1%. The array's shape matters. For 147 dopants in two shapes of cell, scaled to one concentration, r²SCAN's change of gap differed by a median of 0.012 eV (28% of it), and for one in ten by over 0.04 eV, or more than its own size.", "HSE06, a screened hybrid": {"k_mesh": "2×2×2, shifted off Γ", "spin": "It was run without spin.", "outcome": "It gives no free carriers.", "undoped_gap_eV": 0.907, "gap_change_eV": -0.016, "conduction_edge": {"shift_eV": -0.021, "weight_kept_percent": 98, "on_the_dopant_percent": 0.0}, "valence_edge": {"shift_eV": -0.004, "weight_kept_percent": 96, "on_the_dopant_percent": 1.5}, "gap_between_the_cell's_filled_and_empty_bands_at_the_k_points_run_eV": 0.891, "next_valleys": [{"band": "conduction", "at": "0.33 of the way from Γ to Z", "from_the_edge_when_undoped_eV": 0.179, "change_eV": 0.033}], "conduction_band_at_the_level_that_one_electron_for_each_dopant_would_reach": {"slope_over_the_undoped_band's": 0.96, "at_each_pair_of_k_points": [0.94, 0.97], "with_only_the_seven_nearest_put_down_to_the_array": 0.95, "with_the_array's_own_slowing": 0.94, "weight_kept_percent": 94, "on_the_dopant_percent": 1.5, "mostly_in_its_shell": "s", "on_the_replaced_atom_when_undoped_percent": 1.5}, "scattering_potential_for_electrons_eV_ang3": 50.0}, "r²SCAN, a meta-GGA": {"k_mesh": "6×6×6, shifted off Γ", "spin": "It was run without spin.", "outcome": "It gives no free carriers.", "undoped_gap_eV": 0.553, "gap_change_eV": -0.011, "conduction_edge": {"shift_eV": -0.019, "weight_kept_percent": 98, "on_the_dopant_percent": 0.0}, "valence_edge": {"shift_eV": -0.008, "weight_kept_percent": 96, "on_the_dopant_percent": 1.6}, "gap_between_the_cell's_filled_and_empty_bands_at_the_k_points_run_eV": 0.541, "next_valleys": [{"band": "conduction", "at": "0.33 of the way from Γ to Z", "from_the_edge_when_undoped_eV": 0.189, "change_eV": 0.03}], "conduction_band_at_the_level_that_one_electron_for_each_dopant_would_reach": {"slope_over_the_undoped_band's": 0.95, "at_each_pair_of_k_points": [0.94, 0.96], "with_only_the_seven_nearest_put_down_to_the_array": 0.95, "with_the_array's_own_slowing": 0.93, "weight_kept_percent": 92, "on_the_dopant_percent": 1.7, "mostly_in_its_shell": "s", "on_the_replaced_atom_when_undoped_percent": 1.5}, "scattering_potential_for_electrons_eV_ang3": 50.0}, "TASK, a meta-GGA made for band gaps": {"k_mesh": "6×6×6, shifted off Γ", "spin": "It was run without spin.", "outcome": "It gives no free carriers.", "undoped_gap_eV": 0.756, "gap_change_eV": -0.014, "conduction_edge": {"shift_eV": -0.024, "weight_kept_percent": 97, "on_the_dopant_percent": 0.0}, "valence_edge": {"shift_eV": -0.01, "weight_kept_percent": 96, "on_the_dopant_percent": 1.6}, "gap_between_the_cell's_filled_and_empty_bands_at_the_k_points_run_eV": 0.743, "next_valleys": [{"band": "conduction", "at": "0.33 of the way from Γ to Z", "from_the_edge_when_undoped_eV": 0.254, "change_eV": 0.037}], "conduction_band_at_the_level_that_one_electron_for_each_dopant_would_reach": {"slope_over_the_undoped_band's": 0.95, "at_each_pair_of_k_points": [0.94, 0.96], "with_only_the_seven_nearest_put_down_to_the_array": 0.95, "with_the_array's_own_slowing": 0.93, "weight_kept_percent": 93, "on_the_dopant_percent": 1.8, "mostly_in_its_shell": "s", "on_the_replaced_atom_when_undoped_percent": 1.6}, "scattering_potential_for_electrons_eV_ang3": 67.0}, "LAK, a meta-GGA made for gaps and bonding": {"k_mesh": "6×6×6, shifted off Γ", "spin": "It was run without spin.", "outcome": "It gives no free carriers.", "undoped_gap_eV": 0.929, "gap_change_eV": -0.014, "conduction_edge": {"shift_eV": -0.016, "weight_kept_percent": 97, "on_the_dopant_percent": 0.0}, "valence_edge": {"shift_eV": -0.002, "weight_kept_percent": 96, "on_the_dopant_percent": 1.5}, "gap_between_the_cell's_filled_and_empty_bands_at_the_k_points_run_eV": 0.914, "next_valleys": [{"band": "conduction", "at": "0.33 of the way from Γ to Z", "from_the_edge_when_undoped_eV": 0.156, "change_eV": 0.025}], "conduction_band_at_the_level_that_one_electron_for_each_dopant_would_reach": {"slope_over_the_undoped_band's": 0.95, "at_each_pair_of_k_points": [0.93, 0.96], "with_only_the_seven_nearest_put_down_to_the_array": 0.94, "with_the_array's_own_slowing": 0.92, "weight_kept_percent": 91, "on_the_dopant_percent": 2.1, "mostly_in_its_shell": "s", "on_the_replaced_atom_when_undoped_percent": 1.6}, "scattering_potential_for_electrons_eV_ang3": 49.0}, "agreement": "The methods agree on the number of free carriers. At the undoped lattice the gap narrows in HSE06, r²SCAN, TASK and LAK."}, "run_times": ["PBEsol relaxation of a doped cell in VASP, 12 runs (64 atoms): 275 to 648 s each on 8 vCPUs (AMD EPYC, Intel Xeon).", "r²SCAN relaxation of a doped cell in VASP, 2 runs (64 atoms): 382 to 977 s each on 16 vCPUs (AMD EPYC, Intel Xeon).", "r²SCAN relaxation of a doped cell in VASP (64 atoms): 1,203 s on 32 vCPUs (Intel Xeon).", "r²SCAN stress of the doped cell in VASP (64 atoms): 2,092 s on 32 vCPUs (AMD EPYC).", "r²SCAN stress of the undoped cell in VASP (64 atoms): 1,888 s on 32 vCPUs (AMD EPYC).", "r²SCAN bands of the doped cell in VASP (64 atoms): 1,178 s on 32 vCPUs (AMD EPYC).", "r²SCAN bands of the undoped cell in VASP (64 atoms): 933 s on 32 vCPUs (AMD EPYC).", "TASK bands of the doped cell in VASP (64 atoms): 1,199 s on 32 vCPUs (AMD EPYC).", "TASK bands of the undoped cell in VASP (64 atoms): 852 s on 32 vCPUs (AMD EPYC).", "LAK bands of the doped cell in VASP (64 atoms): 827 s on 32 vCPUs (AMD EPYC).", "LAK bands of the undoped cell in VASP (64 atoms): 719 s on 32 vCPUs (AMD EPYC).", "HSE06 bands of the doped cell in VASP (64 atoms): 3,628 s on 32 vCPUs (AMD EPYC).", "HSE06 bands of the undoped cell in VASP (64 atoms): 2,957 s on 32 vCPUs (AMD EPYC)."]}